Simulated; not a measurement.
{"formula": "ZrTa3", "space_group": "Cmmm", "property": "relaxed structure and formation energy", "method": {"name": "r²SCAN", "program": "dft", "known_error": "On alloys and other crystals with few anions or none in our tests, it missed measured formation enthalpies by 0.05 eV per atom and volumes by 1.5% on average. Its competing phases and elements may have used any of our builds. Put on one zero, their energies agreed within 0.13 meV per atom in nine of ten, but about one magnetic run in fifty ended in another state."}, "notes": ["A learned potential took the relaxation's first steps, and DFT finished it. No distortion of lower symmetry was looked for, except any that an order of spins or orbitals brings, so the crystal may be unstable against one.", "The values with spin–orbit coupling rest on a further run, with no atom moved. All the others leave it out.", "The hull is built from a list of measured and predicted phases of these elements, in the same method. Most of those were relaxed by a learned potential and then loosely by DFT, which in a few left the potential's cell as it was.", "In our tests the cohesive energies of 22 transition metals missed by 0.4 eV per atom on average, and a compound carries its elements' errors in proportion.", "The states at the Fermi level are averaged over about 0.1 eV.", "A label such as Ta1 counts that element's sites, in the structure's order.", "The formation energy is relative to ω-Zr (lower in r²SCAN than its usual form) and bcc Ta.", "Our list of phases has no other structure of this formula, so none was compared."], "values": {"formation_energy_eV_per_atom": 0.098, "energy_above_hull_meV_per_atom": 106, "cohesive_energy_eV_per_atom": 7.29, "band_gap_eV": 0.0, "states_at_fermi_level_per_eV_per_atom": 1.39, "unenhanced_sommerfeld_coefficient_mJ_per_K2_per_mol_of_atoms": 3.28, "density_g_per_cm3": 13.77, "volume_Å3_per_atom": 19.11, "magnetic_order": "none", "formation_energy_with_spin_orbit_eV_per_atom": 0.095, "band_gap_with_spin_orbit_eV": 0.0, "states_at_fermi_level_with_spin_orbit_per_eV_per_atom": 1.38, "dimensions_of_bonding": 3, "is_polar": false, "nearest_neighbours_Å": {"Ta–Ta": 2.81, "Zr–Zr": 2.9}, "neighbours": {"Zr": "6 Zr (4 at 2.90 and 2 at 3.32 Å) and 8 Ta (4 at 3.05 and 4 at 3.50 Å)", "Ta1": "14 Ta (8 at 2.81 to 2.90 and 6 at 3.29 to 3.32 Å)", "Ta2": "10 Ta (6 at 2.81 to 2.90 and 4 at 3.29 to 3.32 Å) and 4 Zr (2 at 3.05 and 2 at 3.50 Å)"}, "lowest_mixture_of_other_formulas": [{"formula": "Ta", "space_group": "P-42_1m", "share_of_atoms": 0.75, "formation_energy_eV_per_atom": -0.01, "lies_below_the_elements_reference": true, "structure_is_from": "the Materials Project"}, {"formula": "Zr", "share_of_atoms": 0.25}], "energy_above_that_mixture_meV_per_atom": 106}, "structure": {"cell": {"a": 3.316, "b": 4.769, "c": 9.668}, "sites": [["Zr", "2a", 0, 0, 0], ["Ta", "2d", 0, 0, 0.5], ["Ta", "4l", 0, 0.5, 0.2649]], "relaxed_in": "r²SCAN", "before_relaxation": {"source": "a calculated one from the Alexandria database", "space_group": "Cmmm", "cell": {"a": 3.326, "b": 4.797, "c": 9.674}, "sites": [["Zr", "2a", 0, 0, 0], ["Ta", "2d", 0, 0, 0.5], ["Ta", "4l", 0, 0.5, 0.2638]]}}, "notes_on_the_results": {"notes": ["No lower state came from starting with parallel or opposed spins."]}, "run_times": {"relaxation_and_ground_state": ["The learned potential PET-MAD, first guess at the structure, which DFT may not use (4 atoms): 13 s on 4 vCPUs (AMD EPYC).", "r²SCAN single point, 15 runs: from 4 s (4 atoms, 432 k-points, light settings) to 32 s (8 atoms, 216 k-points, spin-polarised, light settings) on 4 vCPUs, summing to 3.3 min.", "r²SCAN single point (8 atoms, 288 k-points, spin-polarised, light settings): 20 s on 16 vCPUs (Intel Xeon).", "r²SCAN relaxation (4 atoms, 484 k-points, 6 steps): 24 s on 4 vCPUs (Intel Xeon).", "r²SCAN relaxation (4 atoms, 3,072 k-points, 5 steps): 14 s on 16 vCPUs (Intel Xeon).", "r²SCAN single point with band energies (4 atoms, 576 k-points, bands at 460 k-points): 16 s on 4 vCPUs (AMD EPYC).", "r²SCAN single point with density of states (4 atoms, 2,000 k-points): 15 s on 4 vCPUs (AMD EPYC).", "r²SCAN+SOC single point with density of states (4 atoms, 2,000 k-points): 55 s on 16 vCPUs (Intel Xeon).", "Together these used 42 vCPU-minutes."]}}